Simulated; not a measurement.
{"material": "AgMg(110) on MoB₂(10−14) (rhombohedral MoB₂ structure)", "family": "metal films on borides", "design": {"metal": "AgMg(110)", "substrate": "MoB2(10-14)"}, "interface": "AgMg(110) on MoB₂(10−14) (rhombohedral MoB₂ structure)", "metal_structure": "caesium chloride", "model": "A clean film on a clean face, at 0 K. It is strained to a common cell with at least six of its atoms to a layer, and never to a smaller one or a multiple of that, even where the two lattices match, so it usually meets the face at many different sites. The work of adhesion is the work to part them, or twice the metal's surface energy if that is less. The contact angle follows from it by the Young–Dupré equation.", "method": "r²SCAN+rVV10 with PAW at 450 eV, in the DFT code. The learned potential PET-MAD searched for the face's reconstruction and the film's placing, and DFT relaxed the lowest that it found, with the ceramic's lower half held and the film's outer layers rigid. There is no dipole correction. Each material's crystal and surface energy, and an insulator's band edges, were calculated once beforehand, and aren't among this design's timed runs.", "check_against_measurements": {"summary": "The work of adhesion was compared with published wetting, mostly read at second hand (Samsonov 1973, Passerone 2006 and 2007, and others). Nearly all is of liquid drops, whose works were divided by 0.78, the median ratio of the liquids' measured tensions to the calculated surface energies. On 18 pairs, changes were 1.21 J/m² off, against 1.36 for predicting none. All 18 were calculated to wet fully, though 13 were measured at over 90°, perhaps on oxidised faces. Each value is then twice the metal's surface energy, whatever the substrate. With one disputed pair, Cu on TiB₂, the method is no better than predicting no change. The height is unchecked. Those pairs are all on TiB₂, ZrB₂ and HfB₂, so the other borides are unchecked, as are films of Sb, Bi and compounds.", "properties": {"work of adhesion": {"bar": "missed, with an error in a change of 1.21 J/m² where at most 0.45 was allowed, and 55% of signs right where 80% were needed", "least_change_taken_as_resolved": "1.3 J/m²"}}}, "warnings": ["The film is perfectly ordered, and none of its elements is let gather at a face. Its contact angle is only formal."], "work_of_adhesion_J_per_m2": 2.18, "work_to_part_J_per_m2": 2.64, "work_to_part_before_sides_relax_J_per_m2": 2.92, "work_to_part_by_PET_MAD_J_per_m2": 2.19, "contact_angle_degrees": 0, "metal_surface_energy_J_per_m2": 1.09, "ceramic_surface_energy_mean_of_both_faces_J_per_m2": 2.72, "first_layer_above_highest_ceramic_atom_angstrom": 1.93, "first_layer_to_nearest_ceramic_atom": {"Ag–B": {"least_angstrom": 2.43, "mean_angstrom": 2.59}, "Ag–Mo": {"least_angstrom": 2.86, "mean_angstrom": 3.06}, "Mg–B": {"least_angstrom": 2.44, "mean_angstrom": 2.57}, "Mg–Mo": {"least_angstrom": 2.85, "mean_angstrom": 3.06}}, "in_the_top_angstrom_of_a_cell_of_the_bare_face": "4 B and 2 Mo", "area_angstrom2": 46.8, "film_principal_strains": [0.0571, -0.0351], "angle_as_laid_between_film_shortest_in_plane_bond_and_face_shortest_repeat_degrees": 0.0, "k_mesh": [4, 3, 1], "crystals": ["MoB₂ is indexed in R-3m, with a = 3.010 Å, c = 20.848 Å, as DFT relaxed it. It started from the Materials Project's entry mp-2331, which PET-MAD relaxed first.", "AgMg is indexed in Pm-3m, with a = 3.288 Å, as DFT relaxed it. It started from the Crystallography Open Database's entry 1509456, which PET-MAD relaxed first."], "structure_relaxed_by_PET_MAD": {"cell_angstrom": [[-2.174, 5.613, 0.0], [-7.245, -2.806, 0.0], [0.0, 0.0, 27.847]], "elements": ["B", "B", "Mo", "Mo", "B", "B", "B", "B", "Mo", "Mo", "B", "B", "B", "B", "Mo", "Mo", "B", "B", "B", "B", "Mo", "Mo", "B", "B", "B", "B", "Mo", "Mo", "B", "B", "B", "B", "Mo", "Mo", "B", "B", "B", "B", "Mo", "Mo", "B", "B", "B", "B", "Mo", "Mo", "B", "B", "Mg", "Mg", "Mg", "Ag", "Ag", "Ag", "Mg", "Mg", "Mg", "Ag", "Ag", "Ag", "Mg", "Mg", "Mg", "Ag", "Ag", "Ag", "Mg", "Mg", "Mg", "Ag", "Ag", "Ag"], "positions_angstrom": [[-1.745, -0.674, 5.642], [-2.832, 2.132, 5.642], [-0.716, 1.337, 5.605], [-1.803, 4.144, 5.605], [-5.812, -2.251, 5.5], [-6.899, 0.556, 5.5], [-5.867, -0.658, 6.03], [-6.954, 2.148, 6.03], [-3.77, -1.46, 6.47], [-4.857, 1.346, 6.47], [-2.668, 0.582, 6.341], [-3.755, 3.388, 6.341], [-1.351, 1.091, 7.714], [-2.438, 3.897, 7.714], [-6.382, -2.472, 7.805], [-7.469, 0.335, 7.805], [-5.271, -0.428, 7.842], [-6.358, 2.379, 7.842], [-4.368, -1.692, 8.647], [-5.455, 1.115, 8.647], [-3.214, 0.369, 8.709], [-4.302, 3.175, 8.709], [-0.985, -0.382, 8.776], [-2.072, 2.425, 8.776], [-6.954, -2.697, 10.049], [-8.046, 0.112, 10.05], [-5.813, -0.635, 10.129], [-6.899, 2.166, 10.133], [-3.587, -1.39, 10.208], [-4.674, 1.414, 10.211], [-3.798, 0.143, 11.019], [-4.887, 2.944, 11.013], [-1.566, -0.605, 11.046], [-2.651, 2.198, 11.057], [-7.689, -1.36, 11.088], [-8.767, 1.441, 11.099], [-6.412, -0.862, 12.388], [-7.479, 1.938, 12.441], [-4.204, -1.629, 12.456], [-5.292, 1.172, 12.474], [-3.128, 0.396, 12.689], [-4.196, 3.204, 12.645], [-2.152, -0.854, 13.332], [-3.238, 1.97, 13.385], [-1.074, 1.173, 13.22], [-2.172, 4.015, 13.229], [-6.19, -2.376, 13.216], [-7.276, 0.393, 13.296], [-3.476, 0.133, 15.116], [-8.879, -0.231, 15.633], [-4.925, -3.408, 15.052], [-6.048, -0.715, 15.136], [-4.477, 2.995, 15.226], [-7.841, -3.045, 15.718], [-5.281, 1.168, 17.53], [-1.431, -1.774, 17.785], [-6.942, -1.493, 17.76], [-4.192, -1.641, 17.329], [-2.485, 0.962, 17.715], [-8.071, 1.388, 17.715], [-3.342, -0.232, 20.022], [-8.896, -0.232, 20.022], [-5.032, -3.038, 20.022], [-6.119, -0.232, 20.023], [-4.429, 2.574, 20.023], [-7.81, -3.038, 20.023], [-5.274, 1.171, 22.347], [-1.409, -1.635, 22.347], [-6.964, -1.635, 22.347], [-4.187, -1.635, 22.347], [-2.496, 1.171, 22.347], [-8.051, 1.171, 22.347]]}, "structure_relaxed_by_DFT": {"cell_angstrom": [[-2.174, 5.613, 0.0], [-7.245, -2.806, 0.0], [0.0, 0.0, 27.847]], "elements": ["B", "B", "Mo", "Mo", "B", "B", "B", "B", "Mo", "Mo", "B", "B", "B", "B", "Mo", "Mo", "B", "B", "B", "B", "Mo", "Mo", "B", "B", "B", "B", "Mo", "Mo", "B", "B", "B", "B", "Mo", "Mo", "B", "B", "B", "B", "Mo", "Mo", "B", "B", "B", "B", "Mo", "Mo", "B", "B", "Mg", "Mg", "Mg", "Ag", "Ag", "Ag", "Mg", "Mg", "Mg", "Ag", "Ag", "Ag", "Mg", "Mg", "Mg", "Ag", "Ag", "Ag", "Mg", "Mg", "Mg", "Ag", "Ag", "Ag"], "positions_angstrom": [[-1.745, -0.674, 5.642], [-2.832, 2.132, 5.642], [-0.716, 1.337, 5.605], [-1.803, 4.144, 5.605], [-5.812, -2.251, 5.5], [-6.899, 0.556, 5.5], [-5.867, -0.658, 6.03], [-6.954, 2.148, 6.03], [-3.77, -1.46, 6.47], [-4.857, 1.346, 6.47], [-2.668, 0.582, 6.341], [-3.755, 3.388, 6.341], [-1.351, 1.091, 7.714], [-2.438, 3.897, 7.714], [-6.382, -2.472, 7.805], [-7.469, 0.335, 7.805], [-5.271, -0.428, 7.842], [-6.358, 2.379, 7.842], [-4.368, -1.692, 8.647], [-5.455, 1.115, 8.647], [-3.214, 0.369, 8.709], [-4.302, 3.175, 8.709], [-0.985, -0.382, 8.776], [-2.072, 2.425, 8.776], [-6.984, -2.707, 10.029], [-8.073, 0.102, 10.03], [-5.825, -0.642, 10.122], [-6.91, 2.163, 10.125], [-3.608, -1.399, 10.196], [-4.697, 1.408, 10.197], [-3.796, 0.144, 10.986], [-4.888, 2.946, 10.989], [-1.58, -0.616, 11.02], [-2.672, 2.194, 11.033], [-7.704, -1.368, 11.073], [-8.78, 1.439, 11.087], [-6.422, -0.86, 12.37], [-7.488, 1.933, 12.409], [-4.203, -1.624, 12.438], [-5.288, 1.173, 12.448], [-3.109, 0.408, 12.642], [-4.189, 3.209, 12.629], [-2.125, -0.837, 13.295], [-3.221, 1.976, 13.352], [-1.066, 1.189, 13.211], [-2.152, 4.017, 13.223], [-6.186, -2.374, 13.212], [-7.258, 0.405, 13.274], [-3.469, 0.122, 15.093], [-8.875, -0.221, 15.63], [-4.917, -3.398, 15.026], [-6.058, -0.661, 15.092], [-4.489, 2.966, 15.178], [-7.802, -3.027, 15.658], [-5.279, 1.174, 17.47], [-1.424, -1.779, 17.717], [-6.947, -1.467, 17.708], [-4.192, -1.637, 17.284], [-2.472, 0.91, 17.661], [-8.072, 1.455, 17.664], [-3.34, -0.226, 19.945], [-8.895, -0.226, 19.945], [-5.03, -3.032, 19.945], [-6.117, -0.226, 19.945], [-4.427, 2.58, 19.945], [-7.808, -3.032, 19.945], [-5.272, 1.177, 22.269], [-1.407, -1.629, 22.269], [-6.962, -1.629, 22.269], [-4.185, -1.629, 22.269], [-2.494, 1.177, 22.269], [-8.049, 1.177, 22.269]]}, "work_of_adhesion_is_capped": "The calculated work to part is larger than the metal's own work of cohesion, so the work of adhesion is the latter. The work to part is the interface's, and a margin of under about 0.1 J/m² doesn't settle which would break first.", "run_times": ["search of a film's placings with PET-MAD (72 atoms): 38 s on 16 vCPUs (AMD EPYC).", "r²SCAN+rVV10 relaxation of a slab, 5 runs (24 to 72 atoms): 34 to 330 s each on 16 vCPUs (Intel Xeon)."]}